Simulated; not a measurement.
{"formula": "CuF2·2H2O", "space_group": "C2/m", "property": "altermagnetism and spin splitting", "method": {"name": "r²SCAN+U+rVV10 (U = 3 eV on Cu)", "program": "dft", "known_error": "Its classing of a given order agreed with a second analysis for all 137 antiferromagnets in our tests, so it is as sure as the calculated order and structure."}, "notes": ["The remaining notes are on the crystal's structure and ground state.", "In our tests on ten oxides and oxychlorides of divalent Cu, the gap in r²SCAN with a U missed measured ones by 0.4 eV on average, and was from 1.0 too narrow to 0.4 too wide.", "r²SCAN+U+rVV10 can choose the wrong magnetic order, or give one to a crystal that really has none."], "structure": {"cell": {"a": 6.363, "b": 7.368, "c": 3.202, "beta": 106.04}, "sites": [["Cu", "2a", 0, 0, 0], ["O", "4g", 0, 0.2608, 0], ["H", "8j", 0.1063, 0.3377, 0.2049], ["F", "4i", 0.2334, 0, 0.5289]], "relaxed_in": "r²SCAN+U+rVV10 (U = 3 eV on Cu)", "starting_structure": "a calculated one from the Materials Project"}, "values": {"is_altermagnet": false, "largest_spin_moment_within_a_sphere_μB": 0.8}, "measured": ["Measured: ordered moment 0.8 μB (for Cu, neutron diffraction)."], "ground_state": {"method": "r²SCAN+U+rVV10", "program": "dft", "energy_above_hull_meV_per_atom": 0, "magnetic_order": "antiferromagnetic"}, "notes_on_the_results": {"notes": ["In the calculated order, spins are parallel out to 3.20 Å, and opposed in all of the Cu–Cu pairs at 4.87 Å and in all at 5.32 Å. The real crystal's pattern can be another.", "It isn't an altermagnet, since a translation takes one spin's atoms to the other's, which makes the two spins' bands the same at every k-point. None of the orders that were searched is one."]}}